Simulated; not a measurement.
{"formula": "FeP4", "space_group": "C2/c", "property": "Mössbauer parameters", "of": {"nucleus": "57Fe"}, "method": {"name": "r²SCAN", "program": "dft", "known_error": "In our tests its isomer shifts missed 37 measured ones by 0.07 mm/s on average, and its splittings were typically a quarter off, but far more in FeSi, FeP and FeSe and where d orbitals are nearly degenerate."}, "notes": ["The parameters are for atoms at rest. Velocities are for the γ ray of 14.41 keV. The splitting has the sign of eQVzz, for the excited level's tabulated quadrupole moment Q of +160 mb (Stone, IAEA, INDC(NDS)-0833, 2021). A site's number counts its element's sites in the structure's order.", "The isomer shift is against α-iron, at room temperature, from the density at the nucleus by a straight line that is fitted to the measured shifts of 37 sites.", "The remaining notes are on the crystal's structure and ground state.", "The gap in r²SCAN is typically 20 to 30% too narrow, by our tests."], "values": {"sites": {"Fe1": {"isomer_shift_mm_per_s": 0.1, "quadrupole_splitting_mm_per_s": -0.67, "Vzz_1e21_V_per_m2": -3.93, "asymmetry": 0.38, "Vzz_axis": "towards a neighbouring P"}, "Fe2": {"isomer_shift_mm_per_s": 0.05, "quadrupole_splitting_mm_per_s": -0.49, "Vzz_1e21_V_per_m2": -2.83, "asymmetry": 0.47, "Vzz_axis": "at 76° to its shortest bond (to P)"}}, "mean_isomer_shift_mm_per_s": 0.07}, "structure": {"cell": {"a": 5.044, "b": 10.38, "c": 11.067, "beta": 91.23}, "sites": [["Fe", "4c", 0.25, 0.25, 0], ["Fe", "4e", 0, 0.576, 0.25], ["P", "8f", 0.0395, 0.407, 0.5498], ["P", "8f", 0.0605, 0.1032, 0.5241], ["P", "8f", 0.2009, 0.0721, 0.7161], ["P", "8f", 0.201, 0.2326, 0.2075]], "relaxed_in": "r²SCAN", "starting_structure": "a measured one from the Crystallography Open Database"}, "ground_state": {"method": "r²SCAN", "program": "dft", "energy_above_hull_meV_per_atom": 0, "magnetic_order": "none"}, "notes_on_the_results": {"notes": ["By Löwdin's projections, Fe1's d orbitals hold 7.11 electrons, and dxy + dx²−y² − (dxz + dyz)/2 − dz² is −0.06, with z along the axis of Vzz; Fe2's d orbitals hold 7.13 electrons, and dxy + dx²−y² − (dxz + dyz)/2 − dz² is −0.05, with z along the axis of Vzz. These counts move charge from anions to cations, so they compare only between sites with like neighbours, and to about 0.03 electron. A positive imbalance makes Vzz more positive, but uneven p orbitals, which aren't counted, often outweigh it."]}, "run_times": {"this_property": ["r²SCAN single point with electric field gradients (20 atoms, 128 k-points): 8 s on 16 vCPUs (AMD EPYC).", "r²SCAN single point (20 atoms, 128 k-points): 12 s on 16 vCPUs (AMD EPYC).", "Together these used 5.3 vCPU-minutes."]}}